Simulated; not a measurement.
{"formula": "Cs5In(P2Se6)2", "space_group": "P4_2/m", "property": "Bader charges", "method": {"name": "r²SCAN+rVV10, with Bader's analysis of the density", "program": "our DFT code", "known_error": "In our tests on over 100 crystals, our DFT code's and VASP's mean charges of an element differed by 0.01 e in the median, and by about 0.3 e at most, in perchlorates, where our DFT code's match a calculation with all the electrons."}, "notes": ["Sites are numbered by element in the order of the structure's list, and are given only where an element's atoms differ by 0.05 e or more.", "A Bader charge is not an oxidation state: in a salt it's usually smaller, and in an alloy it also counts how the atoms share the space.", "Our own script averages the atoms' charges, and gives any maximum of the density on a bond between two like atoms of a non-metal or metalloid to those atoms.", "The remaining notes are on the crystal's structure and ground state.", "The gap in r²SCAN+rVV10 is typically 20 to 30% too narrow, by our tests."], "structure": {"cell": {"a": 13.802, "c": 7.564}, "sites": [["Cs", "2a", 0, 0, 0], ["Cs", "4j", 0.326, 0.0304, 0], ["Cs", "4j", 0.3267, 0.6588, 0], ["In", "2c", 0, 0.5, 0], ["P", "4j", 0.1171, 0.2558, 0], ["P", "4j", 0.2081, 0.3941, 0], ["Se", "4j", 0.0347, 0.6902, 0], ["Se", "4j", 0.3578, 0.3573, 0], ["Se", "8k", 0.1529, 0.1795, 0.2413], ["Se", "8k", 0.1569, 0.4751, 0.2353]], "relaxed_in": "r²SCAN+rVV10", "starting_structure": "a calculated one from the Open Quantum Materials Database"}, "values": {"mean_charges_e": {"Cs": 0.81, "In": 1.22, "P": 0.44, "Se": -0.59}, "charges_of_unlike_sites_e": {"Se1": -0.55, "Se2": -0.54, "Se3": -0.6, "Se4": -0.61}, "mean_basin_volumes_Å3": {"Cs": 38.3, "In": 16.9, "P": 14.7, "Se": 36.6}}, "ground_state": {"method": "r²SCAN+rVV10", "program": "our DFT code", "energy_above_hull_meV_per_atom": 0, "magnetic_order": "none"}, "notes_on_the_results": {"notes": ["The basins leave out 2% of the cell, where the density is under 0.001 electrons per bohr³."]}, "run_times": {"this_property": ["Our DFT code, r²SCAN+rVV10 single point with Bader charges (44 atoms, 45 k-points): 38 s on 16 vCPUs (AMD EPYC)."]}}